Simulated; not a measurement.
{"formula": "BaZnSn2F8", "space_group": "P-1", "property": "electronic permittivity and Born charges", "method": {"name": "HSE06 perturbation theory, with the ions held, on the structure from r²SCAN+rVV10", "program": "dft", "known_error": "In our tests of HSE06 on 19 crystals without moments, the electronic permittivity was typically 2% from the measured one, and at worst 35% too low."}, "notes": ["The indices and the reflectance, at normal incidence, hold well below the gap and above the vibrations, and the polarisability is by Clausius and Mossotti's relation. A single permittivity is a mean over directions, and the single index and the reflectance follow from the mean electronic permittivity. The principal indices are listed lowest first, and the birefringence is their spread.", "Tensors have x along a and y in the plane of a and b, and a Born tensor is that of the atom at its site's listed position, with a row for each direction of the field. An element's sites are numbered in the structure's order.", "The structure's stability wasn't tested in HSE06.", "The values leave out spin–orbit coupling.", "The remaining notes are on the crystal's structure and ground state.", "The gap of a halide in r²SCAN+rVV10 is typically 25 to 35% too narrow, by our tests."], "caution": "Some of these results are doubtful; see the notes after them.", "values": {"electronic_permittivity": 2.93, "refractive_index": 1.71, "principal_refractive_indices": [1.667, 1.698, 1.77], "birefringence": 0.103, "reflectance_below_the_gap": 0.069, "electronic_polarisability_Å3_per_formula_unit": 17.2, "electronic_permittivity_tensor": [[2.91, -0.05, 0.09], [-0.05, 2.8, -0.03], [0.09, -0.03, 3.09]], "born_charges_e": [{"site": "Ba", "mean": 2.79, "tensor": [[2.6, 0.05, 0.09], [0.12, 2.72, -0.15], [0.05, -0.14, 3.04]]}, {"site": "Zn", "mean": 2.23, "tensor": [[2.03, -0.22, -0.17], [-0.42, 2.5, 0.17], [-0.24, 0.07, 2.16]]}, {"site": "Sn", "mean": 3.16, "tensor": [[3.22, -0.11, -0.01], [-0.02, 3.16, 0.02], [0.02, -0.07, 3.09]]}, {"site": "F1", "mean": -1.35, "tensor": [[-1.11, -0.06, 0.04], [0, -1.47, -0.07], [0.06, -0.17, -1.47]]}, {"site": "F2", "mean": -1.52, "tensor": [[-2.47, 0.23, -0.14], [0.13, -1.2, 0.11], [-0.14, 0.23, -0.88]]}, {"site": "F3", "mean": -1.29, "tensor": [[-1.12, 0.05, 0.25], [0.09, -1.83, -0.13], [0.24, -0.13, -0.94]]}, {"site": "F4", "mean": -1.51, "tensor": [[-0.84, -0.03, -0.11], [-0.05, -1.28, 0.05], [-0.07, 0.18, -2.4]]}]}, "structure": {"cell": {"a": 4.446, "b": 6.038, "c": 7.099, "alpha": 93.69, "beta": 75.26, "gamma": 91.35}, "sites": [["Ba", "1a", 0, 0, 0], ["Zn", "1b", 0, 0, 0.5], ["Sn", "2i", 0.3939, 0.5768, 0.2871], ["F", "2i", 0.0586, 0.766, 0.6608], ["F", "2i", 0.0573, 0.2865, 0.7211], ["F", "2i", 0.4212, 0.9409, 0.3227], ["F", "2i", 0.4898, 0.2873, 1.0001]], "relaxed_in": "r²SCAN+rVV10", "starting_structure": "a calculated one from the Alexandria database"}, "ground_state": {"method": "r²SCAN+rVV10", "program": "dft", "energy_above_hull_meV_per_atom": 74, "magnetic_order": "none"}, "notes_on_the_results": {"notes": ["Those differ slightly, which adds to the error of any difference between the runs, and can by itself fail a check.", "The field's k-mesh was a little too coarse. So HSE06's response is corrected by two thirds of the change that r²SCAN shows from that mesh to a converged one, since HSE06's electronic permittivity changed by about that share in our tests. Uncorrected, the mean electronic permittivity is 2.91.", "Light that passes straight through the layers has indices of 1.695 and 1.769, which differ by 0.074.", "The remaining notes are on the crystal's structure and ground state.", "The crystal's relaxation moved far from the starting structure."]}, "run_times": {"this_property": ["HSE06 single point (12 atoms, 16 k-points): 7 s on 16 vCPUs (AMD EPYC).", "HSE06 DFPT permittivity and Born charges with their ground state (12 atoms, 16 k-points): 5.0 min on 16 vCPUs (Intel Xeon).", "r²SCAN DFPT permittivity and Born charges with their ground state (12 atoms, 16 k-points): 16 s on 16 vCPUs (AMD EPYC).", "r²SCAN DFPT permittivity and Born charges with their ground state (12 atoms, 54 k-points, further k-points of its own for the field's response): 20 s on 16 vCPUs (AMD EPYC).", "Together these used 92 vCPU-minutes."]}}